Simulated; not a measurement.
{"formula": "CsMn4Cl9", "space_group": "I4_1/a", "property": "electric field gradients and quadrupole couplings", "method": {"name": "r²SCAN+U+rVV10 (U = 1.7 eV on Mn)", "program": "dft", "known_error": "In our tests on 74 crystals, none a known magnet or with a U, 83 quadrupole couplings lay typically 10% from the measured ones, but small ones can be far off, and in four salts with nearly degenerate d orbitals Fe's Mössbauer splittings were mostly 1.6 to 3 times too large."}, "notes": ["The gradients are for atoms at rest. Vzz is the tensor's principal value of largest size. A coupling is the size of eQVzz/h, for the isotope's tabulated quadrupole moment Q (Stone, IAEA, INDC(NDS)-0833, 2021). A site's number counts its element's sites in the structure's order.", "The gradients are those of the magnetic state, whose order, uneven filling of the orbitals or slight distortion can give a site a gradient or an asymmetry that the structure's symmetry forbids. Where it makes a site's atoms differ, the largest is given. An NQR line leaves out the hyperfine field of that order, which would split it.", "The remaining notes are on the crystal's structure and ground state.", "In our tests on five chlorides and bromides, the gap in r²SCAN with a U was up to 1.5 eV too narrow.", "r²SCAN+U+rVV10 can choose the wrong magnetic order, or give one to a crystal that really has none."], "structure": {"origin_choice": 2, "cell": {"a": 11.589, "c": 10.295}, "sites": [["Cs", "4a", 0, 0.25, 0.125], ["Mn", "16f", 0.1039, 0.0431, 0.6319], ["Cl", "4b", 0, 0.25, 0.625], ["Cl", "16f", 0.0971, 0.0428, 0.3808], ["Cl", "16f", 0.1022, 0.051, 0.8706]], "relaxed_in": "r²SCAN+U+rVV10 (U = 1.7 eV on Mn)", "starting_structure": "a calculated one from the Materials Project"}, "values": {"sites": {"Cs": {"Vzz_1e21_V_per_m2": 0.41, "asymmetry": 0.02, "isotope": "133Cs", "quadrupole_coupling_size_MHz": 0.034, "highest_NQR_line_MHz": 0.007}, "Mn": {"Vzz_1e21_V_per_m2": -1.26, "asymmetry": 0.77, "isotope": "55Mn", "quadrupole_coupling_size_MHz": 10.1, "highest_NQR_line_MHz": 2.77}, "Cl1": {"Vzz_1e21_V_per_m2": -10.7, "asymmetry": 0.0, "Vzz_axis": "along c", "isotope": "35Cl", "quadrupole_coupling_size_MHz": 21.1, "highest_NQR_line_MHz": 10.6}, "Cl2": {"Vzz_1e21_V_per_m2": -1.74, "asymmetry": 0.72, "isotope": "35Cl", "quadrupole_coupling_size_MHz": 3.44, "highest_NQR_line_MHz": 1.86}, "Cl3": {"Vzz_1e21_V_per_m2": -6.69, "asymmetry": 0.3, "Vzz_axis": "at 87° to its shortest bond (to Mn)", "isotope": "35Cl", "quadrupole_coupling_size_MHz": 13.2, "highest_NQR_line_MHz": 6.7}}}, "ground_state": {"method": "r²SCAN+U+rVV10", "program": "dft", "energy_above_hull_meV_per_atom": 0, "magnetic_order": "antiferromagnetic"}, "notes_on_the_results": {"notes": ["By Löwdin's projections, Cl1's p orbital along the axis of Vzz holds 1.97 electrons, and the two across it 1.85 each on average; Cl2's p orbital along the axis of Vzz holds 1.88 electrons, and the two across it 1.86 each on average; Cl3's p orbital along the axis of Vzz holds 1.93 electrons, and the two across it 1.84 each on average. These counts move charge from anions to cations, so they compare only between sites with like neighbours, and to about 0.03 electron. In our tests an imbalance of under 0.2 electron followed the gradient poorly."]}, "run_times": {"this_property": ["r²SCAN+U+rVV10 single point with electric field gradients (56 atoms, 32 k-points, spin-polarised): 2.3 min on 16 vCPUs (AMD EPYC).", "r²SCAN+U+rVV10 single point (56 atoms, 32 k-points, spin-polarised): 4.0 min on 16 vCPUs (AMD EPYC).", "Together these used 1.7 vCPU-hours."]}}